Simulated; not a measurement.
{"material": "amorphous Al₅₇Si₃₃B₁₀ oxide", "family": "silicate glasses and oxynitrides", "design": {"base": "Al", "second": "B", "second_percent": 10, "third": "Si", "third_percent": 33, "fourth": null, "fourth_percent": 0, "nitrogen": 0}, "nominal_atomic_percent": {"Al": 21.39, "B": 3.75, "O": 62.48, "Si": 12.38}, "method": "One cell of this glass, which learned potentials quenched from the melt and DFT then relaxed. One cell's values scatter about the glass's. Springs kept the hot anions from pairing. So fast a quench leaves more disorder than a real glass has, and the composition may really crystallise or unmix. VASP then calculated the cells in r²SCAN+rVV10 at one k-point, without spin. A cell counts as relaxed if no force is over 0.15 eV/Å. A learned potential proposes how the ions follow a strain or a field, and directions in which it slides are pinned. That can leave one cell's modulus a fifth too high. The moduli are Voigt's averages, an upper bound. Neighbours are counted within 1.32 times the cation's usual distance to its three nearest anions, and their means are over the cations. The mean bond length averages each kind of bond's median. The formation energy is from the elements' crystals and molecules, whose runs had their own cutoff and k-meshes, with no correction. The electrons' responses are plain r²SCAN's. The spectrum is of independent electrons on a finer mesh, with the empty bands raised by HSE06's shift. Tauc's line is fitted where α is 30,000 to 200,000 per cm, and no gap is given where it ends well below the cells' lowest transitions. The index is at 633 nm, from ε∞ in a finite field, with that spectrum's dispersion.", "check_against_measurements": {"summary": "Against measurements on dense films and bulk glasses of oxides and oxynitrides, this method's mean error, and its root-mean-square error in a change, were: density 1% low and 5% (45 cases); Young's modulus 18% low and 21% (29 cases); index 1% high and 3% (34 cases); dielectric constant κ 3% low and 37% (76 cases); Tauc gap 13% low and 23% (31 cases, and 1 with no value). Over amorphous materials of all sorts, they were 1% high and 2% for 50 bond lengths, and 1% high and 13% for 53 coordination numbers. No formation energy or thermal conductivity was compared.", "properties": {"density": {"bar": "met", "least_change_taken_as_resolved": "12%"}, "Young's modulus": {"bar": "missed, with an error in a change of 21% (23% among films), against a bar of 11% and 64% for predicting no change", "least_change_taken_as_resolved": "26%"}, "refractive index": {"bar": "missed, with an error in a change of 4.1% among films, against a bar of 3.5% and 19% for predicting no change", "least_change_taken_as_resolved": "7%"}, "dielectric constant κ": {"bar": "missed, with an error in a change of 37% (45% among films), against a bar of 15% and 90% for predicting no change", "least_change_taken_as_resolved": "45%"}, "Tauc gap": {"bar": "missed, with an error in a change of 23%, against a bar of 9% and 39% for predicting no change", "least_change_taken_as_resolved": "26%"}, "mean bond length": {"bar": "missed, with an error in a change of 2.7% among films, against a bar of 2% and 22% for predicting no change", "least_change_taken_as_resolved": "4%"}, "mean coordination number": {"bar": "missed, with an error in a change of 13% (15% among films), against a bar of 10% and 69% for predicting no change", "least_change_taken_as_resolved": "17%"}}}, "atoms_in_the_cell": {"Al": 21, "B": 3, "O": 62, "Si": 13}, "density_g_per_cm3": 2.638, "youngs_modulus_gpa": 101.19, "mean_coordination": 4.243, "mean_bond_length_angstrom": 1.712, "formation_energy_ev_per_atom": -3.027, "static_dielectric_constant": 5.824, "refractive_index": 1.565, "tauc_gap_ev": 6.239, "bulk_modulus_gpa": 59.615, "shear_modulus_gpa": 41.57, "electronic_dielectric_constant": 2.419, "hse06_gap_between_levels_at_gamma_ev": 5.557, "failures": [], "structure_from_the_learned_potential": {"cubic_cell_side_angstrom": 10.753, "positions_angstrom": {"Al": [[8.042, 4.852, 4.671], [3.142, 7.002, 8.193], [8.216, 6.198, 7.015], [0.037, 1.921, 0.64], [1.755, 9.793, 7.718], [9.284, 10.266, 0.551], [7.021, 1.899, 4.953], [2.278, 1.594, 9.589], [5.11, 6.319, 3.137], [2.818, 5.08, 2.52], [0.581, 10.045, 2.888], [10.594, 1.553, 8.109], [9.522, 7.331, 4.189], [9.698, 4.941, 1.708], [3.682, 4.832, 10.312], [4.116, 9.623, 9.66], [8.605, 3.022, 6.936], [4.892, 3.097, 3.087], [9.858, 1.456, 4.783], [7.596, 9.618, 4.99], [0.054, 9.163, 5.657]], "B": [[2.744, 2.689, 1.422], [0.409, 7.524, 1.737], [7.368, 6.187, 2.375]], "O": [[1.721, 6.423, 7.381], [2.912, 1.095, 5.127], [7.153, 1.954, 6.726], [4.31, 4.72, 3.386], [9.974, 9.289, 10.049], [3.637, 0.517, 9.655], [6.795, 5.46, 3.455], [5.63, 9.125, 8.88], [8.09, 0.549, 4.74], [10.036, 2.092, 6.445], [0.497, 2.041, 9.671], [4.001, 8.797, 0.455], [1.531, 0.757, 7.969], [9.848, 6.329, 7.57], [6.307, 3.079, 2.115], [3.518, 6.669, 2.082], [0.253, 4.756, 5.798], [3.08, 3.271, 9.258], [3.508, 2.313, 2.447], [5.276, 2.228, 4.663], [5.487, 3.227, 8.248], [10.649, 8.31, 2.81], [2.779, 4.093, 1.037], [5.021, 7.256, 4.525], [4.235, 7.659, 6.959], [9.644, 5.079, 3.575], [4.858, 1.02, 7.004], [4.271, 9.677, 5.071], [2.77, 8.78, 8.71], [1.859, 9.55, 5.925], [3.555, 3.275, 6.509], [8.991, 2.784, 8.624], [1.449, 4.921, 3.46], [10.644, 6.355, 1.354], [2.26, 9.971, 3.304], [6.832, 1.16, 9.148], [8.351, 6.508, 5.257], [5.29, 4.774, 0.335], [6.811, 6.821, 7.819], [1.933, 1.851, 0.754], [1.521, 8.085, 1.156], [8.362, 7.23, 2.712], [7.415, 3.307, 10.491], [8.199, 8.862, 8.06], [7.848, 5.233, 1.359], [6.753, 9.248, 3.529], [7.894, 4.534, 6.531], [6.276, 7.145, 1.895], [0.259, 7.33, 5.317], [0.057, 9.125, 7.493], [10.21, 3.416, 1.247], [9.381, 0.327, 8.23], [7.915, 9.4, 1.165], [0.086, 2.684, 4.002], [8.944, 1.192, 0.069], [9.13, 8.865, 5.089], [4.013, 5.345, 8.431], [6.4, 8.945, 6.245], [10.606, 0.21, 1.569], [8.182, 3.075, 4.543], [3.005, 6.51, 10.268], [10.743, 10.664, 4.488]], "Si": [[4.881, 8.301, 5.683], [9.566, 9.538, 8.527], [0.367, 6.214, 6.591], [4.082, 1.882, 5.847], [6.022, 1.748, 7.897], [8.085, 2.053, 9.763], [2.805, 10.253, 4.763], [6.656, 8.411, 7.911], [3.029, 7.595, 0.769], [7.276, 8.472, 2.261], [6.622, 4.06, 0.874], [3.995, 3.803, 7.989], [0.245, 4.25, 4.248]]}}, "structure_relaxed_by_dft": {"cubic_cell_side_angstrom": 10.719, "positions_angstrom": {"Al": [[7.985, 4.856, 4.692], [3.145, 6.991, 8.196], [8.182, 6.185, 7.029], [0.012, 1.912, 0.634], [1.767, 9.775, 7.687], [9.242, 10.227, 0.545], [7.004, 1.877, 4.91], [2.26, 1.608, 9.551], [5.08, 6.294, 3.136], [2.796, 5.07, 2.513], [0.6, 9.995, 2.856], [10.555, 1.56, 8.073], [9.5, 7.28, 4.175], [9.659, 4.931, 1.701], [3.664, 4.82, 10.277], [4.121, 9.632, 9.641], [8.558, 2.999, 6.869], [4.879, 3.076, 3.067], [9.859, 1.422, 4.756], [7.593, 9.581, 4.973], [0.077, 9.114, 5.628]], "B": [[2.72, 2.674, 1.415], [0.415, 7.496, 1.717], [7.336, 6.164, 2.374]], "O": [[1.735, 6.395, 7.377], [2.878, 1.102, 5.084], [7.111, 1.911, 6.685], [4.288, 4.694, 3.367], [9.924, 9.213, 10.03], [3.644, 0.559, 9.632], [6.759, 5.449, 3.466], [5.638, 9.16, 8.858], [8.097, 0.546, 4.693], [9.996, 2.053, 6.413], [0.483, 2.053, 9.633], [4.02, 8.788, 0.461], [1.536, 0.77, 7.935], [9.82, 6.313, 7.576], [6.31, 3.057, 2.118], [3.496, 6.657, 2.077], [0.237, 4.72, 5.809], [3.056, 3.28, 9.219], [3.499, 2.291, 2.428], [5.256, 2.208, 4.641], [5.463, 3.193, 8.214], [10.629, 8.265, 2.807], [2.749, 4.087, 1.029], [4.965, 7.219, 4.528], [4.234, 7.676, 6.97], [9.609, 5.096, 3.581], [4.804, 0.996, 6.977], [4.284, 9.673, 5.044], [2.772, 8.779, 8.704], [1.878, 9.508, 5.9], [3.536, 3.277, 6.47], [8.95, 2.769, 8.564], [1.443, 4.919, 3.474], [10.619, 6.326, 1.334], [2.28, 9.908, 3.263], [6.803, 1.138, 9.123], [8.317, 6.505, 5.271], [5.264, 4.751, 0.343], [6.78, 6.803, 7.846], [1.906, 1.836, 0.748], [1.515, 8.082, 1.123], [8.326, 7.215, 2.711], [7.395, 3.301, 10.442], [8.191, 8.832, 7.98], [7.818, 5.211, 1.363], [6.719, 9.217, 3.531], [7.84, 4.528, 6.543], [6.235, 7.118, 1.89], [0.27, 7.282, 5.309], [0.077, 9.103, 7.463], [10.165, 3.398, 1.269], [9.365, 0.319, 8.249], [7.862, 9.378, 1.152], [0.086, 2.675, 3.982], [8.919, 1.193, 0.071], [9.125, 8.832, 5.052], [4.024, 5.341, 8.399], [6.388, 8.914, 6.221], [10.567, 0.197, 1.559], [8.156, 3.087, 4.578], [3.013, 6.513, 10.222], [0.032, 10.614, 4.463]], "Si": [[4.868, 8.288, 5.667], [9.549, 9.487, 8.501], [0.374, 6.184, 6.597], [4.052, 1.875, 5.816], [5.986, 1.709, 7.867], [8.058, 2.041, 9.716], [2.806, 10.219, 4.727], [6.634, 8.396, 7.89], [3.031, 7.594, 0.765], [7.231, 8.447, 2.252], [6.606, 4.041, 0.868], [3.986, 3.803, 7.953], [0.234, 4.239, 4.248]]}}, "run_times": ["melt and quench on the learned potential PET-MAD-S 1.6 (with VASP's single points, to correct its pressure), 6 runs (96 to 104 atoms): 8,415 to 8,962 s each on 4 vCPUs (AMD EPYC).", "r²SCAN+rVV10 relaxation in VASP, 6 runs (96 to 104 atoms): 283 to 625 s each on 16 vCPUs (AMD EPYC, Intel Xeon).", "r²SCAN response to a field in VASP, 4 runs (96 to 101 atoms): 883 to 2,445 s each on 16 vCPUs (AMD EPYC).", "r²SCAN response to a field in VASP (again, by damped steps, as the Born charges had missed their sum rule) (101 atoms): 1,943 s on 16 vCPUs (AMD EPYC).", "r²SCAN+rVV10 force constants in VASP, 4 runs (96 to 101 atoms): 429 to 673 s each on 16 vCPUs (AMD EPYC, Intel Xeon).", "r²SCAN+rVV10 elastic constants in VASP, 6 runs (96 to 104 atoms): 605 to 967 s each on 16 vCPUs (AMD EPYC, Intel Xeon).", "HSE06 levels in VASP, 4 runs (96 to 101 atoms): 118 to 162 s each on 16 vCPUs (AMD EPYC, Intel Xeon).", "r²SCAN optical spectrum in VASP, 4 runs (96 to 101 atoms): 398 to 570 s each on 16 vCPUs (AMD EPYC, Intel Xeon)."]}